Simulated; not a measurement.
{"formula": "La6Mg5Al", "space_group": "Cmmm", "property": "electric field gradients and quadrupole couplings", "method": {"name": "r²SCAN", "program": "dft", "known_error": "In our tests on 74 crystals, 83 quadrupole couplings of various elements lay typically 10% from the measured ones, and within 25% four times in five, though small ones can be far off."}, "notes": ["The gradients are for atoms at rest. Vzz is the tensor's principal value of largest size. A coupling is the size of eQVzz/h, for the isotope's tabulated quadrupole moment Q (Stone, IAEA, INDC(NDS)-0833, 2021). A site's number counts its element's sites in the structure's order."], "caution": "Some of these results are doubtful; see the notes after them.", "structure": {"cell": {"a": 5.558, "b": 16.688, "c": 7.956}, "sites": [["La", "4k", 0, 0, 0.2633], ["La", "8n", 0, 0.3379, 0.2584], ["Mg", "2b", 0.5, 0, 0], ["Mg", "4i", 0, 0.168, 0], ["Mg", "4j", 0, 0.1713, 0.5], ["Al", "2c", 0.5, 0, 0.5]], "relaxed_in": "r²SCAN", "starting_structure": "a calculated one from the Alexandria database"}, "values": {"sites": {"La1": {"Vzz_1e21_V_per_m2": 2.4, "asymmetry": 0.31, "isotope": "139La", "quadrupole_coupling_size_MHz": 11.9, "highest_NQR_line_MHz": 2.53}, "La2": {"Vzz_1e21_V_per_m2": -3.0, "asymmetry": 0.06, "isotope": "139La", "quadrupole_coupling_size_MHz": 15.0, "highest_NQR_line_MHz": 3.21}, "Mg1": {"Vzz_1e21_V_per_m2": 0.4, "asymmetry": 0.26, "isotope": "25Mg", "quadrupole_coupling_size_MHz": 1.94, "highest_NQR_line_MHz": 0.576}, "Mg2": {"Vzz_1e21_V_per_m2": -0.04, "asymmetry": 0.9, "isotope": "25Mg", "quadrupole_coupling_size_MHz": 0.209, "highest_NQR_line_MHz": 0.056}, "Mg3": {"Vzz_1e21_V_per_m2": -0.15, "asymmetry": 0.35, "isotope": "25Mg", "quadrupole_coupling_size_MHz": 0.727, "highest_NQR_line_MHz": 0.213}, "Al": {"Vzz_1e21_V_per_m2": -0.26, "asymmetry": 0.52, "Vzz_axis": "along c", "isotope": "27Al", "quadrupole_coupling_size_MHz": 0.92, "highest_NQR_line_MHz": 0.263}}}, "ground_state": {"method": "r²SCAN", "program": "dft", "energy_above_hull_meV_per_atom": 10, "magnetic_order": "none"}, "notes_on_the_results": {"notes": ["By Löwdin's projections, Al's p orbital along the axis of Vzz holds 0.82 electrons, and the two across it 0.79 each on average. These counts move charge from anions to cations, so they compare only between sites with like neighbours, and to about 0.03 electron. In our tests an imbalance of under 0.2 electron followed the gradient poorly.", "At La1, La2, Mg1, Mg2 and Mg3, a coarser mesh of k-points may change the gradient by up to a quarter, or by 0.04 × 10²¹ V/m² where it is small.", "Where the asymmetry is near 1, Vzz's sign and axis say little."]}, "run_times": {"this_property": ["r²SCAN single point with electric field gradients, 2 runs (12 atoms): 11 s (300 k-points) and 15 s (540 k-points) on 16 vCPUs (AMD EPYC).", "r²SCAN single point (12 atoms, 300 k-points): 17 s on 16 vCPUs (AMD EPYC).", "Together these used 11 vCPU-minutes."]}}